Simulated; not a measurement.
{"formula": "C6H11BrO2", "space_group": "P2_1/c", "property": "Bader charges", "method": {"name": "r²SCAN+rVV10, with Bader's analysis of the density", "program": "our DFT code", "known_error": "In our tests on over 100 crystals, our DFT code's and VASP's mean charges of an element differed by 0.01 e in the median, and by about 0.3 e at most, in perchlorates, where our DFT code's match a calculation with all the electrons."}, "notes": ["Sites are numbered by element in the order of the structure's list, and are given only where an element's atoms differ by 0.05 e or more.", "A Bader charge is not an oxidation state: in a salt it's usually smaller, and in an alloy it also counts how the atoms share the space.", "Our own script averages the atoms' charges, and gives any maximum of the density on a bond between two like atoms of a non-metal or metalloid to those atoms.", "The remaining notes are on the crystal's structure and ground state.", "In a crystal of molecules, the gap in r²SCAN+rVV10 was typically 35 to 45% narrower than by G₀W₀ in our tests."], "values": {"mean_charges_e": {"C": 0.29, "H": 0.09, "O": -1.24, "Br": -0.2}, "charges_of_unlike_sites_e": {"C1": 1.65, "C2": 0.0, "C3": 0.04, "C4": 0.02, "C5": 0.04, "C6": -0.04, "H1": 0.65, "H2": 0.05, "H3": 0.0, "H4": 0.02, "H5": 0.06, "H6": 0.01, "H7": 0.01, "H8": 0.1, "H9": 0.0, "H10": 0.01, "H11": 0.06}, "mean_basin_volumes_Å3": {"C": 7.9, "H": 6.1, "O": 17.0, "Br": 33.4}}, "structure": {"cell": {"a": 10.207, "b": 5.185, "c": 14.928, "beta": 112.65}, "sites": [["C", "4e", 0.0913, 0.099, 0.1332], ["C", "4e", 0.1628, 0.177, 0.2377], ["C", "4e", 0.2153, 0.5516, 0.8059], ["C", "4e", 0.2641, 0.0203, 0.4127], ["C", "4e", 0.3155, 0.72, 0.9758], ["C", "4e", 0.3649, 0.6577, 0.0822], ["H", "4e", 0.0153, 0.2251, 0.0029], ["H", "4e", 0.0857, 0.2094, 0.7559], ["H", "4e", 0.131, 0.6958, 0.7884], ["H", "4e", 0.1766, 0.1103, 0.4264], ["H", "4e", 0.2488, 0.189, 0.7441], ["H", "4e", 0.2296, 0.6377, 0.4562], ["H", "4e", 0.3018, 0.6461, 0.7923], ["H", "4e", 0.2795, 0.5932, 0.1035], ["H", "4e", 0.3496, 0.1637, 0.4319], ["H", "4e", 0.4019, 0.6904, 0.4606], ["H", "4e", 0.452, 0.5202, 0.1067], ["O", "4e", 0.0587, 0.6258, 0.6081], ["O", "4e", 0.0638, 0.2082, 0.5713], ["Br", "4e", 0.4413, 0.5293, 0.6605]], "relaxed_in": "r²SCAN+rVV10", "starting_structure": "a measured one from the Crystallography Open Database"}, "ground_state": {"method": "r²SCAN+rVV10", "program": "our DFT code", "energy_above_hull_meV_per_atom": 99, "magnetic_order": "none"}, "notes_on_the_results": {"notes": ["The remaining notes are on the crystal's structure and ground state.", "Its volume ends 7% smaller than in the measured structure from which it began. The calculation leaves out thermal and zero-point expansion."]}, "run_times": {"this_property": ["Our DFT code, r²SCAN+rVV10 single point with Bader charges (80 atoms, 60 k-points): 58 s on 16 vCPUs (Intel Xeon)."]}}